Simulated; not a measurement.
{"material": "amorphous Ta₇₉La₁₄Al₇ oxide", "family": "optical oxide films and glasses", "design": {"base": "Ta", "second": "Al", "second_percent": 7, "third": "La", "third_percent": 14, "fourth": null, "fourth_percent": 0}, "nominal_atomic_percent": {"Al": 2.13, "La": 4.26, "O": 69.6, "Ta": 24.01}, "method": "One cell of this glass, which learned potentials quenched from the melt and DFT then relaxed. One cell's values scatter about the glass's. Springs kept the hot anions from pairing. So fast a quench leaves more disorder than a real glass has, and the composition may really crystallise or unmix. VASP then calculated the cells in r²SCAN+rVV10 at one k-point, without spin. A cell counts as relaxed if no force is over 0.15 eV/Å. A learned potential proposes how the ions follow a strain or a field, and directions in which it slides are pinned. That can leave one cell's modulus a fifth too high. The moduli are Voigt's averages, an upper bound. Neighbours are counted within 1.32 times the cation's usual distance to its three nearest anions, and their means are over the cations. The mean bond length averages each kind of bond's median. The formation energy is from the elements' crystals and molecules, whose runs had their own cutoff and k-meshes, with no correction. The electrons' responses are plain r²SCAN's. The spectrum is of independent electrons on a finer mesh, with the empty bands raised by HSE06's shift. Tauc's line is fitted where α is 30,000 to 200,000 per cm, and no gap is given where it ends well below the cells' lowest transitions. The index is at 633 nm, from ε∞ in a finite field, with that spectrum's dispersion.", "check_against_measurements": {"summary": "Against measurements on dense films and bulk glasses of oxides and oxynitrides, this method's mean error, and its root-mean-square error in a change, were: density 1% low and 5% (45 cases); Young's modulus 18% low and 21% (29 cases); index 1% high and 3% (34 cases); dielectric constant κ 3% low and 37% (76 cases); Tauc gap 13% low and 23% (31 cases, and 1 with no value). Over amorphous materials of all sorts, they were 1% high and 2% for 50 bond lengths, and 1% high and 13% for 53 coordination numbers. No formation energy or thermal conductivity was compared.", "properties": {"density": {"bar": "met", "least_change_taken_as_resolved": "12%"}, "Young's modulus": {"bar": "missed, with an error in a change of 21% (23% among films), against a bar of 11% and 64% for predicting no change", "least_change_taken_as_resolved": "26%"}, "refractive index": {"bar": "missed, with an error in a change of 4.1% among films, against a bar of 3.5% and 19% for predicting no change", "least_change_taken_as_resolved": "7%"}, "dielectric constant κ": {"bar": "missed, with an error in a change of 37% (45% among films), against a bar of 15% and 90% for predicting no change", "least_change_taken_as_resolved": "57%"}, "Tauc gap": {"bar": "missed, with an error in a change of 23%, against a bar of 9% and 39% for predicting no change", "least_change_taken_as_resolved": "26%"}, "mean bond length": {"bar": "missed, with an error in a change of 2.7% among films, against a bar of 2% and 22% for predicting no change", "least_change_taken_as_resolved": "4%"}, "mean coordination number": {"bar": "missed, with an error in a change of 13% (15% among films), against a bar of 10% and 69% for predicting no change", "least_change_taken_as_resolved": "17%"}}}, "atoms_in_the_cell": {"Al": 2, "La": 4, "O": 69, "Ta": 24}, "density_g_per_cm3": 7.175, "youngs_modulus_gpa": 88.079, "mean_coordination": 5.8, "mean_bond_length_angstrom": 2.029, "formation_energy_ev_per_atom": -3.127, "static_dielectric_constant": 18.144, "refractive_index": 2.057, "tauc_gap_ev": 4.5, "bulk_modulus_gpa": 67.142, "shear_modulus_gpa": 34.369, "electronic_dielectric_constant": 4.072, "hse06_gap_between_levels_at_gamma_ev": 4.64, "failures": [], "structure_from_the_learned_potential": {"cubic_cell_side_angstrom": 11.314, "positions_angstrom": {"Al": [[4.664, 8.546, 10.968], [9.995, 3.137, 0.02]], "La": [[0.425, 6.339, 1.031], [6.607, 9.36, 8.106], [1.851, 2.762, 1.733], [8.751, 1.199, 6.81]], "O": [[6.067, 5.294, 11.14], [4.853, 7.889, 9.288], [4.327, 2.638, 5.986], [8.837, 6.359, 5.998], [10.411, 9.993, 9.692], [5.171, 0.319, 1.861], [1.478, 9.988, 4.845], [1.494, 5.898, 8.815], [3.328, 8.009, 5.799], [9.705, 6.901, 11.275], [9.965, 10.894, 0.84], [1.904, 2.338, 10.756], [3.621, 10.039, 0.038], [3.966, 6.204, 7.458], [4.594, 1.219, 10.203], [0.044, 4.017, 0.656], [3.478, 4.833, 9.917], [9.007, 11.24, 3.293], [10.881, 4.062, 5.85], [8.301, 9.459, 10.698], [8.324, 0.038, 8.72], [10.065, 5.838, 8.052], [10.287, 1.639, 10.291], [7.754, 3.389, 6.476], [6.287, 1.379, 4.378], [1.296, 11.119, 10.131], [10.251, 11.207, 5.409], [5.572, 8.225, 1.207], [6.427, 1.294, 7.334], [2.513, 5.136, 1.562], [0.908, 8.753, 0.422], [5.847, 9.876, 10.38], [2.291, 8.41, 9.105], [7.619, 6.416, 1.742], [7.404, 8.814, 3.494], [3.564, 6.981, 11.176], [1.574, 1.53, 5.551], [7.693, 10.413, 5.994], [3.85, 5.121, 4.871], [11.263, 9.396, 7.063], [0.134, 3.4, 8.723], [6.086, 7.934, 6.414], [5.152, 3.342, 8.707], [4.843, 5.707, 2.229], [0.888, 0.469, 1.692], [6.555, 6.154, 4.309], [1.791, 4.203, 3.864], [3.463, 2.072, 3.565], [4.285, 10.418, 4.504], [2.014, 4.133, 6.72], [9.804, 8.504, 5.16], [6.006, 5.037, 6.432], [11.141, 0.861, 7.735], [4.572, 7.548, 3.804], [2.524, 2.097, 8.422], [0.463, 6.604, 6.349], [7.317, 0.666, 11.231], [2.059, 7.318, 3.338], [8.742, 4.256, 10.852], [4.094, 3.294, 0.465], [9.327, 2.151, 1.351], [2.613, 9.751, 2.418], [8.744, 8.394, 7.984], [8.755, 4.166, 4.052], [7.692, 7.025, 9.803], [11.107, 2.391, 3.26], [10.94, 5.646, 3.06], [1.92, 10.685, 7.571], [11.097, 7.866, 8.896]], "Ta": [[1.844, 10.246, 0.768], [3.606, 2.833, 9.806], [8.679, 9.84, 4.592], [3.257, 6.73, 9.076], [10.66, 4.109, 4.015], [4.882, 6.718, 5.822], [10.239, 0.814, 2.192], [0.775, 1.683, 9.202], [5.538, 0.105, 0.004], [9.388, 8.185, 9.81], [2.955, 9.01, 4.236], [0.71, 11.167, 6.146], [4.306, 5.205, 0.425], [0.356, 4.998, 7.601], [3.141, 5.82, 3.288], [0.889, 9.607, 8.819], [10.289, 7.57, 6.892], [7.725, 5.091, 5.401], [5.853, 2.985, 7.029], [2.605, 3.129, 5.34], [9.012, 11.267, 10.452], [6.328, 7.442, 2.712], [7.923, 5.864, 11.233], [4.807, 0.743, 3.673]]}}, "structure_relaxed_by_dft": {"cubic_cell_side_angstrom": 11.191, "positions_angstrom": {"Al": [[4.641, 8.494, 10.842], [9.874, 3.074, 0.024]], "La": [[0.389, 6.364, 1.128], [6.47, 9.432, 8.015], [1.793, 2.761, 1.685], [8.771, 1.149, 6.83]], "O": [[6.015, 5.196, 10.975], [4.792, 7.904, 9.141], [4.097, 2.238, 5.847], [8.748, 6.258, 5.884], [10.316, 9.862, 9.598], [5.162, 0.484, 2.071], [1.415, 9.859, 4.66], [1.452, 5.847, 8.791], [3.362, 7.967, 5.766], [9.646, 6.746, 11.069], [9.968, 10.704, 0.941], [1.898, 2.329, 10.608], [3.641, 10.022, 0.071], [3.965, 6.094, 7.381], [4.672, 1.228, 10.138], [11.171, 4.01, 0.714], [3.496, 4.761, 9.761], [8.646, 11.183, 3.191], [10.714, 4.009, 5.839], [8.257, 9.276, 10.668], [8.247, 0.052, 8.746], [9.887, 5.832, 8.003], [10.223, 1.568, 10.236], [7.734, 3.246, 6.474], [6.223, 1.847, 4.612], [1.332, 10.979, 10.013], [10.14, 11.146, 5.176], [5.507, 8.14, 1.197], [6.336, 1.056, 7.285], [2.48, 5.123, 1.542], [0.894, 8.654, 0.483], [5.857, 9.803, 10.358], [2.264, 8.354, 9.009], [7.589, 6.294, 1.684], [7.27, 8.693, 3.459], [3.551, 6.92, 11.025], [1.453, 1.573, 5.402], [7.612, 10.325, 5.924], [3.754, 4.972, 4.834], [11.075, 9.354, 6.895], [0.063, 3.343, 8.63], [6.087, 7.778, 6.422], [5.012, 3.181, 8.334], [4.832, 5.627, 2.209], [0.936, 0.459, 1.755], [6.482, 6.05, 4.278], [1.614, 4.248, 3.829], [3.407, 2.264, 3.426], [4.206, 10.524, 4.536], [1.99, 4.115, 6.726], [9.713, 8.405, 4.97], [5.902, 4.799, 6.263], [11.075, 0.748, 7.656], [4.516, 7.432, 3.767], [2.506, 1.993, 8.284], [0.456, 6.523, 6.265], [7.278, 0.612, 0.104], [2.012, 7.265, 3.361], [8.616, 4.101, 10.606], [4.055, 3.237, 0.443], [9.216, 2.08, 1.348], [2.716, 9.592, 2.367], [8.628, 8.371, 7.832], [8.64, 4.028, 3.967], [7.602, 6.919, 9.632], [10.961, 2.376, 3.244], [10.674, 5.728, 3.112], [1.981, 10.512, 7.338], [11.004, 7.812, 8.686]], "Ta": [[1.827, 10.163, 0.788], [3.646, 2.771, 9.602], [8.545, 9.754, 4.485], [3.23, 6.672, 8.976], [10.572, 4.122, 3.99], [4.896, 6.599, 5.768], [10.098, 0.804, 2.298], [0.779, 1.653, 9.138], [5.472, 0.112, 0.177], [9.301, 8.058, 9.627], [3.007, 8.984, 4.208], [0.732, 11.051, 5.975], [4.268, 5.121, 0.41], [0.301, 4.973, 7.568], [3.108, 5.788, 3.266], [0.878, 9.537, 8.638], [10.141, 7.526, 6.716], [7.665, 4.926, 5.34], [5.805, 2.684, 6.683], [2.512, 3.168, 5.285], [8.93, 11.083, 10.492], [6.279, 7.283, 2.65], [7.867, 5.738, 11.035], [4.763, 1.036, 3.85]]}}, "run_times": ["melt and quench on the learned potential PET-MAD-S 1.6 (with VASP's single points, to correct its pressure), 6 runs (98 to 99 atoms): 8,064 to 13,897 s each on 4 vCPUs (AMD EPYC).", "r²SCAN+rVV10 relaxation in VASP, 6 runs (98 to 99 atoms): 634 to 4,164 s each on 16 vCPUs (AMD EPYC).", "r²SCAN response to a field in VASP, 4 runs (98 to 99 atoms): 1,457 to 3,545 s each on 16 vCPUs (AMD EPYC, Intel Xeon).", "r²SCAN+rVV10 force constants in VASP, 4 runs (98 to 99 atoms): 847 to 2,436 s each on 16 vCPUs (AMD EPYC).", "r²SCAN+rVV10 elastic constants in VASP, 6 runs (98 to 99 atoms): 1,095 to 2,403 s each on 16 vCPUs (AMD EPYC, Intel Xeon).", "HSE06 levels in VASP, 4 runs (98 to 99 atoms): 264 to 620 s each on 16 vCPUs (AMD EPYC, Intel Xeon).", "r²SCAN optical spectrum in VASP, 4 runs (98 to 99 atoms): 631 to 1,606 s each on 16 vCPUs (AMD EPYC, Intel Xeon)."]}